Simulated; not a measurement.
{"material": "amorphous Ca₅₅Mg₄₅", "nominal_atomic_percent": {"Ca": 55.0, "Mg": 45.0}, "how_its_cells_were_made": "The learned potential PET-MAD-S 1.6 cooled 6 melts of about 100 atoms (starting temperature 1300 to 1400 K) at 14 to 15 K/ps, with its pressure corrected to DFT's, to 45% of their starting temperature, and then to 300 K in a few ps. VASP, in r²SCAN at one k-point, without spin, then relaxed each glass's atoms and volume at 0 K. So fast a quench leaves more disorder than a real glass has, and the composition may really crystallise or unmix.", "cell": "Number 5 of 6. One cell's values scatter about the glass's.", "atoms_in_the_cell": {"Ca": 55, "Mg": 45}, "structure": {"method": "A learned potential's quench, relaxed in r²SCAN by VASP.", "cubic_cell_side_angstrom": 14.985, "positions_angstrom": {"Ca": [[14.33, 10.12, 6.01], [2.62, 2.54, 7.02], [13.64, 7.48, 3.38], [7.96, 10.31, 8.94], [7.5, 13.55, 12.69], [4.32, 10.82, 4.03], [2.23, 9.13, 13.1], [2.72, 7.05, 1.49], [7.5, 8.84, 12.76], [2.1, 5.49, 12.76], [13.76, 6.8, 11.56], [5.27, 5.34, 7.12], [0.04, 0.5, 8.78], [1.22, 9.16, 9.48], [7.27, 4.66, 10.76], [4.84, 10.4, 0.26], [11.66, 1.67, 8.34], [4.88, 11.29, 11.19], [8.44, 2.76, 1.77], [0.42, 4.55, 4.44], [11.64, 2.03, 14.65], [3.82, 11.27, 7.64], [7.47, 12.54, 6.03], [10.07, 13.42, 8.96], [2.09, 1.99, 11.64], [2.74, 2.77, 0.58], [1.32, 13.47, 5.48], [6.6, 13.31, 1.84], [9.09, 4.14, 7.7], [10.32, 11.31, 12.04], [10.11, 7.35, 10.52], [13.79, 10.44, 12.79], [8.64, 5.45, 14.11], [11.89, 4.08, 2.64], [12.22, 13.24, 14.98], [10.73, 7.78, 6.42], [9.16, 10.71, 0.57], [3.6, 14.57, 9.25], [0.84, 10.42, 2.42], [13.58, 1.26, 5.03], [10.3, 7.3, 1.75], [3.11, 13.89, 2.03], [12.45, 10.12, 9.14], [4.79, 7.56, 10.14], [7.95, 9.56, 4.04], [0.23, 0.18, 14.09], [1.26, 12.75, 11.42], [11.04, 3.71, 11.51], [2.37, 7.8, 5.67], [8.05, 5.67, 4.28], [4.02, 4.31, 3.92], [3.9, 14.1, 13.5], [1.63, 5.57, 8.86], [4.86, 14.91, 5.57], [12.85, 12.57, 3.83]], "Mg": [[6.89, 7.63, 1.26], [6.79, 2.73, 5.31], [14.89, 5.05, 1.04], [5.13, 3.71, 13.19], [13.32, 1.11, 11.64], [4.19, 3.84, 10.06], [14.4, 3.5, 13.48], [5.96, 2.06, 8.33], [10.67, 11.28, 6.31], [8.34, 2.11, 13.14], [14.12, 6.87, 6.96], [11.2, 9.84, 3.67], [14.43, 7.78, 14.88], [14.39, 3.63, 10.41], [0.46, 12.17, 8.42], [13.0, 13.26, 10.62], [5.77, 1.3, 11.42], [5.17, 7.5, 3.79], [14.34, 3.61, 7.42], [5.32, 1.57, 2.69], [11.17, 0.5, 2.66], [11.15, 8.36, 13.62], [12.57, 9.98, 1.0], [1.95, 1.49, 3.75], [6.74, 13.82, 9.22], [12.98, 13.3, 7.19], [5.7, 4.72, 1.09], [8.08, 0.29, 3.98], [5.75, 8.78, 6.55], [5.05, 6.82, 13.8], [6.07, 1.19, 14.81], [14.49, 2.16, 1.77], [14.96, 14.27, 2.24], [8.34, 0.74, 7.1], [1.28, 12.06, 14.69], [8.59, 1.39, 10.12], [10.59, 14.4, 5.63], [9.64, 12.72, 3.17], [9.21, 14.7, 0.37], [12.05, 4.66, 5.81], [7.78, 7.14, 8.12], [10.04, 2.45, 4.96], [12.22, 5.37, 8.79], [10.6, 14.93, 12.15], [12.2, 5.52, 14.45]]}}, "density": {"method": "The volume that VASP's r²SCAN gave after the learned potential's quench.", "known_error": "Against 31 measured amorphous metals it was 3% high on average, and its root-mean-square error in a change was 9%.", "g_per_cm3": 1.63}, "resistivity": {"method": "Calculated by the Kubo–Greenwood formula, in r²SCAN without spin, by our plane-wave PAW DFT code, at 500 eV on a shifted 3×3×3 mesh. The formula's delta function is broadened to a half-width of 0.1 eV at 1/e of its height. The conductivity is averaged over the axes. The structure is VASP's relaxed one, with no thermal motion, so the temperature enters only by the Fermi function. Spin–orbit coupling, localisation beyond the cell, and a real sample's impurities, voids and surfaces are left out.", "known_error": "It narrowly missed our bar on 93 measured amorphous metals with under 40% of Mn, Fe and Co. It was about 10% low on average, and the root-mean-square error of the logarithm was 26% (32% among films), against 53% for one constant. By a split made afterwards, the 71 that are based on transition metals give 21% against 28%, with 83% of clearly different pairs in the right order, where our bar is 85%. All ten that measure over 300 µΩ cm came out at 0.4 to 0.7 of that. Only one of the 93 held nitrogen, and none was a boride or phosphide of an early transition metal.", "cautions": ["Some of these results are doubtful; see the notes after them."], "at_300_k_microohm_cm": 66.7, "at_other_broadenings_microohm_cm": {"0.05 eV": 60.9, "0.2 eV": 77.1, "0.4 eV": 109.0}, "notes_on_the_results": {"cautions": ["Among the 16 checked alloys that were calculated at under 100 µΩ cm, one constant did nearly as well as this method (27% against 24%), and so good a conductor can need a larger cell."]}}, "density_of_states": {"method": "Our sums over the same levels, in r²SCAN without spin, by our plane-wave PAW DFT code, each broadened by exp(−x²/s²) with s = 0.15 eV, and counting both spins.", "known_error": "It wasn't checked against measurements. A measured Sommerfeld coefficient is larger than the bare one, by the electrons' coupling to vibrations and spins.", "at_the_fermi_level_per_ev_and_atom": 0.8}, "run_times": ["r²SCAN ground state and Kubo–Greenwood sums in our DFT code (100 atoms): 417 s on 16 vCPUs (AMD EPYC)."]}